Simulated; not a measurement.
{"formula": "TiW2Si6", "space_group": "C222", "property": "Bader charges", "method": {"name": "r²SCAN, with Bader's analysis of the density", "program": "our DFT code", "known_error": "In our tests on over 100 crystals, our DFT code's and VASP's mean charges of an element differed by 0.01 e in the median, and by about 0.3 e at most, in perchlorates, where our DFT code's match a calculation with all the electrons."}, "notes": ["Sites are numbered by element in the order of the structure's list, and are given only where an element's atoms differ by 0.05 e or more.", "A Bader charge is not an oxidation state: in a salt it's usually smaller, and in an alloy it also counts how the atoms share the space.", "Our own script averages the atoms' charges, and gives any maximum of the density on a bond between two like atoms of a non-metal or metalloid to those atoms.", "Electrons between the atoms, as in an electride, count as an atom's unless the density has a maximum there.", "The values leave out spin–orbit coupling."], "values": {"mean_charges_e": {"Ti": 1.24, "W": 0.17, "Si": -0.27}, "charges_of_unlike_sites_e": {"Si1": -0.31, "Si2": -0.24}, "mean_basin_volumes_Å3": {"Ti": 9.2, "W": 15.4, "Si": 13.6}}, "structure": {"cell": {"a": 4.678, "b": 8.051, "c": 6.455}, "sites": [["Ti", "2a", 0, 0, 0], ["W", "4k", 0.25, 0.25, 0.6675], ["Si", "4g", 0, 0.3437, 0], ["Si", "8l", 0.2432, 0.4184, 0.3308]], "relaxed_in": "r²SCAN", "starting_structure": "a calculated one, made by putting other elements into a structure from the Materials Project or the Crystallography Open Database and relaxing it with the learned potential PET-OMat"}, "ground_state": {"method": "r²SCAN", "program": "our DFT code", "energy_above_hull_meV_per_atom": 30, "magnetic_order": "none"}, "run_times": {"this_property": ["Our DFT code, r²SCAN single point with Bader charges (9 atoms, 756 k-points): 36 s on 4 vCPUs (AMD EPYC)."]}}